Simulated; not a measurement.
{"formula": "MgTi11O20", "space_group": "Cm", "property": "orbital make-up of the electronic states", "method": {"name": "r²SCAN+U (U = 1.4 eV on Ti), with Löwdin's projections of the states", "program": "our DFT code", "known_error": "In our tests on eleven compounds of Cr to Ni, VASP's U, which acts on other orbitals than our DFT code's, gave the d states 1 to 9 points more of the valence edge, in one made the lowest empty state another band's, and moved the d states' centre up by up to 0.4 eV and the anion's p down by up to 0.6 in the five where those were compared, while another choice of orbitals often changes a share by 10 to 60% of itself."}, "notes": ["Our DFT code projects the states on free atoms' orbitals, made orthogonal by Löwdin's method, and our own script averages over energy, so counts and shares are approximate.", "A shell's centre is the mean energy of the middle 80% of its filled states, over all its element's atoms, and its marks are the means around their 10% and 90% points. Its count includes its share of the bonds, so a formally empty shell has one too.", "What a shell has below the lowest energy that is counted, as in the 2s bands of N, O and F, is left out, so its count can be short.", "Energies are from the valence-band top, and states are counted down to −12 eV. A shell may have gaps between its marks, so its centre is a mean and needn't be a level. Weight in a distant band can pull a mark far out, and the centre too.", "The U lowers the filled states of the shell that it acts on and raises the empty ones, so these figures depend on its size.", "The shares of the highest filled and the lowest empty state are means over any states that are degenerate with them. Those within 0.3 eV can differ, since a flatter band nearby can outweigh that state.", "The rest of the states lies in shells that aren't named, such as most elements' outer s, or in no orbital, as between the atoms. Most metals' empty p shells aren't projected on, so their neighbours' counts and shares take in part of that weight.", "The remaining notes are on the crystal's structure and ground state.", "r²SCAN+U can choose the wrong magnetic order, or give one to a crystal that really has none.", "A U can give moments to a compound with one d electron that really has none, as it does the metal SrVO₃, and VO₂, whose ions really pair."], "caution": "The crystal's structure or ground state is in some doubt; see the notes after the results.", "values": {"filled_shells": {"Ti 3d": {"electrons_per_atom": 2.0, "centre_eV": -4.8, "lower_mark_eV": -7.1, "upper_mark_eV": -0.2}, "O 2p": {"electrons_per_atom": 5.0, "centre_eV": -5.32, "lower_mark_eV": -7.0, "upper_mark_eV": -3.8}}, "shares_within_0.3_eV_of_the_valence_band_top_percent": {"Ti 3d": 86, "O 2p": 12, "the rest": 2}, "shares_within_0.3_eV_of_the_conduction_band_bottom_percent": {"Ti 3d": 89, "O 2p": 8, "the rest": 2}, "shares_of_the_highest_filled_state_percent": {"Ti 3d": 85, "O 2p": 14, "the rest": 2}, "shares_of_the_lowest_empty_state_percent": {"Ti 3d": 90, "O 2p": 8, "the rest": 2}}, "structure": {"cell": {"a": 7.584, "b": 19.995, "c": 5.304, "beta": 110.71}, "sites": [["Mg", "2a", -0.0065, 0, -0.0107], ["Ti", "2a", 0.4932, 0, 0.0041], ["Ti", "4b", 0.3028, 0.2499, 0.2265], ["Ti", "4b", 0.325, 0.0942, 0.34], ["Ti", "4b", 0.3324, 0.4068, 0.3459], ["Ti", "4b", 0.4679, 0.1563, 0.8864], ["Ti", "4b", 0.4668, 0.3444, 0.8831], ["O", "2a", 0.2901, 0, 0.1321], ["O", "2a", 0.7707, 0, 0.149], ["O", "4b", 0.0136, 0.2504, 0.069], ["O", "4b", 0.057, 0.4096, 0.239], ["O", "4b", 0.0502, 0.0899, 0.2308], ["O", "4b", 0.2383, 0.34, 0.9951], ["O", "4b", 0.2509, 0.1605, 0.9911], ["O", "4b", 0.3733, 0.3185, 0.5096], ["O", "4b", 0.3807, 0.1846, 0.5325], ["O", "4b", 0.4188, 0.4328, 0.6903], ["O", "4b", 0.4299, 0.0656, 0.729]], "relaxed_in": "r²SCAN+U (U = 1.4 eV on Ti)", "starting_structure": "a calculated one from the Materials Project"}, "ground_state": {"method": "r²SCAN+U", "program": "our DFT code", "energy_above_hull_meV_per_atom": 0, "magnetic_order": "antiferromagnetic"}, "notes_on_the_results": {"notes": ["The remaining notes are on the crystal's structure and ground state.", "An estimate puts this formula's other structure higher. It rests on a stored DFT result in our DFT code's r²SCAN+U+rVV10, shifted by a fit to the scale of our DFT code's r²SCAN+U. Only the shift depends on a structure that a learned potential relaxed.", "The electrons with a U may settle in several states, and this is the lowest that a search found in this cell."]}, "run_times": {"this_property": ["Our DFT code, r²SCAN+U single point with density of states (64 atoms, 75 k-points, 486-point k-mesh for the density of states, spin-polarised): 17 min on 16 vCPUs (AMD EPYC)."]}}